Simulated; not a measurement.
{"formula": "Cs3SrNp2O9", "space_group": "P-3m1", "property": "magnetic ground state among collinear orders", "method": {"name": "r²SCAN", "program": "dft", "known_error": "On compounds of Ce, Yb and the actinides in our tests, it told rightly whether a magnet has a net moment or is an antiferromagnet in 29 of 41, and gave moments to 30 of 43 that have no magnetic order."}, "notes": ["The moments are spins alone, and a site's is that within a sphere whose radius is about 0.4 of its atom's shortest bond.", "A label such as O2 counts that element's sites, in the structure's order.", "The values with spin–orbit coupling rest on a further run, with no atom moved and the spins started along c. All the others leave it out.", "A partly filled 5f shell has several states in r²SCAN, and a calculation can end in one that is up to 0.1 eV per atom above the lowest, with another gap and another ranking of the magnetic orders.", "The moments on neptunium are the spins alone, without the orbital moment, which opposes the spin and is usually as large or larger. The real moments on neptunium, and their order, may be quite different, or they may vanish.", "r²SCAN can give a metal moments that are too large, or that the real one lacks, and can choose the wrong order."], "caution": "Some of these results are doubtful; see the notes after them.", "values": {"magnetic_order": "antiferromagnetic", "kind_of_order_is_decided_in_this_method": true, "net_moment_μB_per_formula_unit": 0.0, "site_moments_μB": {"Np": [0.54, -0.54], "O2": [0.03, -0.03]}, "with_spin_orbit": {"sizes_of_spin_moments_μB": {"Np": 0.47}}, "without_it_on_the_same_k_points": {"sizes_of_spin_moments_μB": {"Np": 0.54}}, "list_of_orders": [{"order": "the ground state's order (spins opposed in all of the Np–Np pairs at 4.35 Å and all at 6.47 Å)", "energy_meV_per_magnetic_atom": -5.4}, {"order": "spins opposed in all of the Np–Np pairs at 4.35 Å and none at 6.47 Å", "energy_meV_per_magnetic_atom": -5.1}, {"order": "spins opposed in 2/3 of the Np–Np pairs at 4.35 Å and 2/3 at 6.47 Å", "energy_meV_per_magnetic_atom": -3.6}, {"order": "spins opposed in 2/3 of the Np–Np pairs at 4.35 Å and 1/3 at 6.47 Å", "energy_meV_per_magnetic_atom": -3.5}, {"order": "parallel spins", "energy_meV_per_magnetic_atom": 0}]}, "structure": {"cell": {"a": 6.298, "c": 7.738}, "sites": [["Cs", "1a", 0, 0, 0], ["Cs", "2d", "1/3", "2/3", 0.3424], ["Sr", "1b", 0, 0, 0.5], ["Np", "2d", "1/3", "2/3", 0.8456], ["O", "3e", 0.5, 0, 0], ["O", "6i", 0.1867, 0.8133, 0.6977]], "relaxed_in": "r²SCAN", "starting_structure": "a calculated one from the Alexandria database"}, "ground_state": {"method": "r²SCAN", "program": "dft", "energy_above_hull_meV_per_atom": 76}, "notes_on_the_results": {"notes": ["By their coarse meshes of k-points, the list's energies can be several meV off.", "Spins are opposed in all of the Np–Np pairs at 4.35 Å and in none at 6.30 Å. The spins form alternating (001) layers, 2.4 to 5.3 Å apart. The pairs that O bridges at over 140° are Np–O–Np at 4.35 Å (180°), all opposed.", "This is the lowest state found from 13 collinear starts. The list's distances and energies, per Np, are from rougher runs with fewer k-points, on the structure relaxed from parallel spins. With the full k-points, and relaxed only where that promised a gain, this state lies 5.4 meV per Np below parallel spins. Relaxing this order promised next to no gain, so its structure is the one to which the parallel start relaxed. The list leaves out further states, from −1.6 up.", "The ground state's Fermi level lies less than 0.1 eV above a gap of about 0.7 eV, with 1 electron between them for every 15 atoms, and less than 0.1 eV below a gap of about 1.4 eV, with 1 hole between them for every 15 atoms. r²SCAN puts the filled 5f levels of neptunium too high and the empty ones too low, which can close a gap. Such salts are usually insulators, so the real crystal may well have a gap."]}}